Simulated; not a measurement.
{"formula": "Li3Cu2PtO6", "space_group": "C2/m", "property": "band gap", "method": {"name": "HSE06, without phonons or spin–orbit coupling", "program": "The DFT code, with its own PAW data", "known_error": "In our tests on nine magnetic oxides of copper, HSE06's gap was always wider than the measured one, by 1.4 eV on average."}, "notes": ["HSE06 with spin–orbit coupling isn't set up here for magnets.", "Spin–orbit coupling, which is left out, may change this gap.", "The remaining notes are on the crystal's structure and ground state.", "r²SCAN binds monovalent Cu in oxides too weakly against divalent Cu and the metal, by about 0.1 eV for each Cu atom in our test against measurement. So it makes Cu₂O unstable against CuO and Cu, though the real one is stable.", "Without a U, r²SCAN can turn an insulating oxide or halide with moments into a metal.", "r²SCAN can give a metal moments that are too large, or that the real one lacks, and can choose the wrong order."], "caution": "The crystal's structure or ground state is in some doubt; see the notes after the results.", "values": {"band_gap_eV": 0.82, "gap_type": null, "least_direct_gap_eV": null, "band_gap_with_spin_orbit_eV": null, "sizes_of_the_largest_moments_within_atomic_spheres_μB": {"Cu": 1.0, "O": 0.24}}, "structure": {"cell": {"a": 5.242, "b": 8.793, "c": 5.126, "beta": 111.84}, "sites": [["Li", "2a", 0, 0, 0], ["Li", "4g", 0, 0.3275, 0], ["Cu", "4h", 0, 0.1667, 0.5], ["Pt", "2d", 0, 0.5, 0.5], ["O", "4i", 0.248, 0, 0.719], ["O", "8j", 0.234, 0.3329, 0.7377]], "relaxed_in": "r²SCAN", "starting_structure": "a calculated one from the Alexandria database"}, "ground_state": {"method": "r²SCAN", "program": "dft", "energy_above_hull_meV_per_atom": 42, "band_gap_eV": 0.0, "band_gap_with_spin_orbit_eV": 0.0, "magnetic_order": "ferromagnetic", "kind_of_order_is_decided_in_this_method": false}, "notes_on_the_results": {"notes": ["By itself the majority spin has a gap of 4.19 eV, and the minority spin one of 0.82.", "The band edges were sought over the whole zone, but the least direct gap wasn't.", "HSE06's state is the lowest that the DFT code found in a search among other orbitals, spin states and valences, in the ground state's cell and magnetic order.", "It lies 12 meV per atom below the state that HSE06 reaches without a search, which has no gap.", "Atoms of Cu whose moments are alike in size in r²SCAN, at about 0.83 μB, have from 0.78 to 1.00 μB in it.", "Its electrons have less symmetry than the structure, which wasn't relaxed in that state.", "A distortion would probably widen the gap.", "The search can miss a lower state, and doesn't try orders of the charges or orbitals that need a larger cell.", "The gap is from a k-mesh of 135 points, and changes by under 1% on one of 336.", "The structure was relaxed as a metal's, since r²SCAN leaves it no gap.", "The remaining notes are on the crystal's structure and ground state.", "The magnetic order is undecided, since the lowest states are too close to rank with confidence."]}, "run_times": {"this_property": ["HSE06 single point (12 atoms, 135 k-points, spin-polarised): 47 s on 16 vCPUs (Intel Xeon).", "HSE06 search for a lower state of the electrons (12 atoms, 135 k-points, spin-polarised): 14 min on 16 vCPUs (Intel Xeon).", "HSE06 single point with a search for the band edges (12 atoms, 135 k-points, spin-polarised): 45 s on 16 vCPUs (Intel Xeon).", "HSE06 single point with a search for the band edges, on a denser k-mesh (12 atoms, 336 k-points, spin-polarised): 1.7 min on 16 vCPUs (Intel Xeon).", "Together these used 4.6 vCPU-hours."]}}